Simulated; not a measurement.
{"formula": "MgZrInGa", "space_group": "Pmmm", "property": "orbital make-up of the electronic states", "method": {"name": "r²SCAN, with Löwdin's projections of the states", "program": "our DFT code", "known_error": "In our tests on 61 crystals, our DFT code and VASP agreed within 0.05 eV on a centre and 1 point on a share nine times in ten, but another choice of orbitals often changes a share by 10 to 60% of itself, and typically moves a centre by 0.1 eV, or by 0.3 for an early metal's d and 0.7 for a metal's p."}, "notes": ["Our DFT code projects the states on free atoms' orbitals, made orthogonal by Löwdin's method, and our own script averages over energy, so counts and shares are approximate.", "A shell's centre is the mean energy of the middle 80% of its filled states, over all its element's atoms, and its marks are the means around their 10% and 90% points. Its count includes its share of the bonds, so a formally empty shell has one too.", "Energies are from the Fermi level, and states are counted down to −17 eV. A shell may have gaps between its marks, so its centre is a mean and needn't be a level. Weight in a distant band can pull a mark far out, and the centre too.", "Densities of states are of both spins, and are converged to about 5%, except beside narrow peaks and in dips. Those at the Fermi level are averaged over about 0.1 eV, so beside a steep edge they take in its tail.", "The rest of the states lies in shells that aren't named, such as most elements' outer s, or in no orbital, as between the atoms. Most metals' empty p shells aren't projected on, so their neighbours' counts and shares take in part of that weight.", "These states are calculated without spin–orbit coupling, which would split In 5p."], "values": {"filled_shells": {"Zr 4d": {"electrons_per_atom": 3.5, "centre_eV": -2.04, "lower_mark_eV": -5.3, "upper_mark_eV": -0.4}, "In 5s": {"electrons_per_atom": 1.2, "centre_eV": -6.34, "lower_mark_eV": -8.9, "upper_mark_eV": -3.0}, "In 5p": {"electrons_per_atom": 2.4, "centre_eV": -3.33, "lower_mark_eV": -7.4, "upper_mark_eV": -1.2}, "Ga 4s": {"electrons_per_atom": 1.2, "centre_eV": -6.72, "lower_mark_eV": -9.0, "upper_mark_eV": -3.3}, "Ga 4p": {"electrons_per_atom": 2.5, "centre_eV": -3.09, "lower_mark_eV": -6.9, "upper_mark_eV": -1.2}}, "states_at_the_fermi_level_per_eV_per_atom": 0.3, "mean_states_per_eV_per_atom_in_ranges_from_the_fermi_level": {"−1.5 to 0 eV": 0.37, "−0.3 to 0 eV": 0.32, "0 to 0.3 eV": 0.26, "0 to 1.5 eV": 0.5}, "shares_at_the_fermi_level_percent": {"Zr 4d": 62, "In 5p": 12, "Ga 4p": 11, "Ga 4s": 3, "In 5s": 3, "the rest": 9}, "states_at_the_fermi_level_per_eV_per_atom_of_its_element": {"Zr 4d": 0.75, "In 5s": 0.033, "In 5p": 0.15, "Ga 4s": 0.035, "Ga 4p": 0.13}}, "structure": {"cell": {"a": 4.178, "b": 4.277, "c": 4.402}, "sites": [["Mg", "1a", 0, 0, 0], ["Zr", "1g", 0, 0.5, 0.5], ["In", "1f", 0.5, 0.5, 0], ["Ga", "1d", 0.5, 0, 0.5]], "relaxed_in": "r²SCAN", "starting_structure": "a calculated one from the Alexandria database"}, "ground_state": {"method": "r²SCAN", "program": "our DFT code", "energy_above_hull_meV_per_atom": 42, "magnetic_order": "none"}, "notes_on_the_results": {"notes": ["Within 1.5 eV of the Fermi level the density of states, per eV and atom and averaged over about 0.1 eV, is highest (0.72) at the lower end of that range. Within 1.5 eV of the Fermi level it is lowest (0.24) at +0.25 eV."]}, "run_times": {"this_property": ["Our DFT code, r²SCAN single point with density of states (4 atoms, 576 k-points, 3,600-point k-mesh for the density of states): 24 s on 4 vCPUs (AMD EPYC)."]}}